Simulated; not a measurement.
{"formula": "In2Sn2Se5", "space_group": "C2/m", "property": "electronic permittivity and Born charges", "method": {"name": "HSE06 perturbation theory, with the ions held, on the structure from r²SCAN+rVV10", "program": "dft", "known_error": "In our tests of HSE06 on 19 crystals without moments, the electronic permittivity was typically 2% from the measured one, and at worst 35% too low."}, "notes": ["The structure's stability wasn't tested in HSE06.", "The values leave out spin–orbit coupling."], "caution": "Some of these results are doubtful; see the notes after them.", "structure": {"cell": {"a": 18.473, "b": 4.16, "c": 6.776, "beta": 95.72}, "sites": [["In", "4i", 0.1352, 0, 0.8909], ["Sn", "4i", 0.4403, 0, 0.6651], ["Se", "2a", 0, 0, 0], ["Se", "4i", 0.1454, 0, 0.5214], ["Se", "4i", 0.3218, 0, 0.8949]], "relaxed_in": "r²SCAN+rVV10", "starting_structure": "a calculated one from the Alexandria database"}, "values": {"electronic_permittivity": null, "refractive_index": null, "principal_refractive_indices": null, "birefringence": null, "reflectance_below_the_gap": null, "electronic_polarisability_Å3_per_formula_unit": null, "electronic_permittivity_tensor": null, "born_charges_e": null}, "ground_state": {"method": "r²SCAN+rVV10", "program": "dft", "energy_above_hull_meV_per_atom": 63, "magnetic_order": "none"}, "notes_on_the_results": {"notes": ["The numbers that follow are only as calculated, and are too unsure to count as results. The response to a field didn't converge with the k-points of our usual mesh, and no finer one was run.", "Electronic permittivity ε∞, with the ions held: 9.27 along b, and from 7.85 to 11.67 in the plane of a and c, with a mean of 9.59. Well below the gap and above the vibrations, the mean gives a refractive index of 3.097, and the birefringence is 0.614. Light that passes straight through the layers has indices of 3.044 and 3.360, which differ by 0.316.", "Born charges in e, as means over directions: In +3.25 (principal values +2.87, +3.08 and +3.79), Sn +3.47 (principal values +1.85, +4.12 and +4.45), Se1 −3.60 (principal values −4.49, −3.28 and −3.04), Se2 −2.27 (principal values −3.27, −3.04 and −0.50), Se3 −2.65 (principal values −3.77, −2.65 and −1.53).", "Where the gap without exact exchange is narrow or closed, as it is here, HSE06's electronic permittivity can be far off.", "The remaining notes are on the crystal's structure and ground state.", "In r²SCAN+rVV10, a gap as narrow as this crystal's is often half the real one, or less."]}, "run_times": {"this_property": ["HSE06 single point (9 atoms, 36 k-points): 35 s on 16 vCPUs (Intel Xeon).", "HSE06 DFPT permittivity and Born charges with their ground state (9 atoms, 36 k-points): 13 min on 32 vCPUs (Intel Xeon).", "Together these used 7.1 vCPU-hours."]}}